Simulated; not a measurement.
{"formula": "Y3RuGe2", "space_group": "Pnma", "property": "relaxed structure and formation energy", "method": {"name": "r²SCAN", "program": "dft", "known_error": "On alloys and other crystals with few anions or none in our tests, it missed measured formation enthalpies by 0.05 eV per atom and volumes by 1.5% on average. Its competing phases and elements may have used any of our builds. Put on one zero, their energies agreed within 0.13 meV per atom in nine of ten, but about one magnetic run in fifty ended in another state."}, "notes": ["A learned potential took the relaxation's first steps, and DFT finished it. No distortion of lower symmetry was looked for, except any that an order of spins or orbitals brings, so the crystal may be unstable against one.", "The hull is built from a list of measured and predicted phases of these elements, in the same method. Most of those were relaxed by a learned potential and then loosely by DFT, which in a few left the potential's cell as it was.", "In our tests the cohesive energies of 22 transition metals missed by 0.4 eV per atom on average, and a compound carries its elements' errors in proportion.", "The states at the Fermi level are averaged over about 0.1 eV.", "A label such as Y1 counts that element's sites, in the structure's order.", "The formation energy is relative to hcp Y (ferromagnetic in r²SCAN, unlike the real metal; the moments lower that metal by about 40 meV per Y atom), hcp Ru and diamond Ge.", "Our list of phases has no other structure of this formula, so none was compared."], "structure": {"cell": {"a": 11.731, "b": 4.185, "c": 11.241}, "sites": [["Y", "4c", 0.0562, 0.25, 0.1277], ["Y", "4c", 0.2252, 0.25, 0.7965], ["Y", "4c", 0.3789, 0.25, 0.0538], ["Ru", "4c", 0.1305, 0.25, 0.3673], ["Ge", "4c", 0.3097, 0.25, 0.4962], ["Ge", "4c", 0.4898, 0.25, 0.8123]], "relaxed_in": "r²SCAN", "before_relaxation": {"source": "a calculated one from the Alexandria database", "space_group": "Pnma", "cell": {"a": 11.766, "b": 4.203, "c": 11.267}, "sites": [["Y", "4c", 0.0555, 0.25, 0.1268], ["Y", "4c", 0.2236, 0.25, 0.7968], ["Y", "4c", 0.3784, 0.25, 0.0547], ["Ru", "4c", 0.1298, 0.25, 0.3676], ["Ge", "4c", 0.3098, 0.25, 0.4977], ["Ge", "4c", 0.4894, 0.25, 0.8114]]}}, "values": {"formation_energy_eV_per_atom": -0.807, "energy_above_hull_meV_per_atom": 46, "cohesive_energy_eV_per_atom": 5.21, "band_gap_eV": 0.0, "states_at_fermi_level_per_eV_per_atom": 0.58, "unenhanced_sommerfeld_coefficient_mJ_per_K2_per_mol_of_atoms": 1.37, "density_g_per_cm3": 6.17, "volume_Å3_per_atom": 22.99, "magnetic_order": "none", "dimensions_of_bonding": 3, "is_polar": false, "nearest_neighbours_Å": {"Ru–Ge": 2.55, "Y–Ru": 2.81}, "neighbours": {"Y1": "1 Ru at 2.83 Å and 5 Ge (2 at 3.00, 2 at 3.01 and 1 at 3.21 Å)", "Y2": "2 Ru at 2.81 Å, 5 Ge (4 at 3.02 to 3.11 and 1 at 3.52 Å) and 3 Y (1 at 3.41 and 2 at 3.65 Å)", "Y3": "3 Ru (2 at 2.96 and 1 at 3.08 Å), 5 Ge (2 at 3.00, 1 at 3.01 and 2 at 3.11 Å) and 5 Y (1 at 3.41, 2 at 3.65 and 2 at 3.73 Å)", "Ru": "3 Ge (1 at 2.55 and 2 at 2.60 Å) and 6 Y at 2.81 to 3.08 Å", "Ge1": "1 Ru at 2.55 Å and 8 Y at 3.01 to 3.52 Å", "Ge2": "2 Ru at 2.60 Å (107° apart) and 7 Y at 3.00 to 3.11 Å"}, "lowest_mixture_of_other_formulas": [{"formula": "Y4Ge3", "space_group": "I-43d", "share_of_atoms": 0.7, "formation_energy_eV_per_atom": -1.013, "structure_is_by_analogy": true}, {"formula": "YRu2", "space_group": "P6_3/mmc", "share_of_atoms": 0.2, "formation_energy_eV_per_atom": -0.314, "structure_is_from": "the Materials Project"}, {"formula": "YRuGe", "space_group": "I4/mmm", "share_of_atoms": 0.1, "formation_energy_eV_per_atom": -0.809, "structure_is_from": "OQMD"}], "energy_above_that_mixture_meV_per_atom": 46}, "notes_on_the_results": {"notes": ["The relaxed crystal is itself among the listed phases, one from Alexandria.", "No lower state came from starting with parallel or opposed spins."]}, "run_times": {"relaxation_and_ground_state": ["The learned potential PET-MAD, first guess at the structure, which DFT may not use (24 atoms): 18 s on 4 vCPUs (Intel Xeon).", "r²SCAN single point, 11 runs: from 19 s (24 atoms, 72 k-points, light settings) to 2.7 min (24 atoms, 72 k-points, spin-polarised, light settings) on 4 vCPUs, summing to 15 min.", "r²SCAN relaxation (24 atoms, 84 k-points, 6 steps): 1.9 min on 4 vCPUs (Intel Xeon 6975P-C).", "r²SCAN single point with band energies (24 atoms, 90 k-points, bands at 94 k-points): 2.5 min on 4 vCPUs (Intel Xeon 6975P-C).", "Together these used 77 vCPU-minutes."]}}